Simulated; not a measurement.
{"formula": "NaCl·2H2O", "space_group": "P2_1/c", "property": "shifts of the vibrations at Γ with pressure", "method": {"name": "harmonic modes at Γ, from force constants by displacements in r²SCAN+rVV10, in cells with 2% less and more volume, with the shape and atoms relaxed", "program": "The DFT code, with our own scripts for the modes and their slopes", "known_error": "In our tests on 14 insulators without moments, half of 62 measured slopes, all under 10 cm⁻¹ per GPa, were met within 0.4, and nine in ten within 1.1."}, "notes": ["A Grüneisen parameter is −d ln ν/d ln V, and a slope is that times the frequency over the bulk modulus, both at zero pressure and 0 K.", "In our tests, two codes' Grüneisen parameters differed by up to 0.15 for lines above 170 cm⁻¹, and mostly by up to 0.4 for those from 90 to 150, and none under 90 was compared. For a line near 90 cm⁻¹ that pressure softens fast, they were −5.9 and −4.4.", "Polar modes are taken at their transverse frequencies.", "The cell's angles change too, so the axes' changes needn't add up to the volume's.", "The remaining notes are on the crystal's structure and ground state.", "The gap in r²SCAN+rVV10 is typically 20 to 30% too narrow, by our tests."], "structure": {"cell": {"a": 6.281, "b": 10.021, "c": 6.423, "beta": 115.24}, "sites": [["Na", "4e", 0.0183, 0.1692, 0.4535], ["O", "4e", 0.2156, 0.6785, 0.8296], ["O", "4e", 0.2319, 0.0101, 0.7345], ["H", "4e", 0.2248, 0.5874, 0.7798], ["H", "4e", 0.2527, 0.0418, 0.8856], ["H", "4e", 0.3744, 0.6955, 0.9451], ["H", "4e", 0.386, 0.5212, 0.2536], ["Cl", "4e", 0.2904, 0.122, 0.2159]], "relaxed_in": "r²SCAN+rVV10", "starting_structure": "a measured one from the Crystallography Open Database"}, "values": {"highest_mode_slope_cm-1_per_GPa": -1.9, "highest_mode_gruneisen_parameter": -0.01, "least_gruneisen_parameter_of_modes_from_50_cm-1": -1.2, "modes": [{"frequency_cm-1": 59, "symmetry": "Ag", "allowed_in": "Raman", "gruneisen_parameter": -1.2, "slope_cm-1_per_GPa": -3.2, "kinetic_energy_and_motion": "Cl 41%, O 36%, Na 20%"}, {"frequency_cm-1": 59, "symmetry": "Au", "allowed_in": "infrared", "gruneisen_parameter": 0.4, "slope_cm-1_per_GPa": 1.1, "kinetic_energy_and_motion": "Cl 39%, O 34%, Na 22%"}, {"frequency_cm-1": 77, "symmetry": "Bu", "allowed_in": "infrared", "gruneisen_parameter": -0.2, "slope_cm-1_per_GPa": -0.7, "kinetic_energy_and_motion": "Cl 42%, O 37%, Na 18%"}, {"frequency_cm-1": 77, "symmetry": "Bg", "allowed_in": "Raman", "gruneisen_parameter": 0.2, "slope_cm-1_per_GPa": 0.8, "kinetic_energy_and_motion": "Cl 77%, O 17%"}, {"frequency_cm-1": 86, "symmetry": "Ag", "allowed_in": "Raman", "gruneisen_parameter": 0.1, "slope_cm-1_per_GPa": 0.4, "kinetic_energy_and_motion": "Cl 40%, Na 37%, O 21%"}, {"frequency_cm-1": 89, "symmetry": "Bg", "allowed_in": "Raman", "gruneisen_parameter": -0.7, "slope_cm-1_per_GPa": -2.9, "kinetic_energy_and_motion": "Na 39%, O 29%, Cl 26%"}, {"frequency_cm-1": 89, "symmetry": "Ag", "allowed_in": "Raman", "gruneisen_parameter": 0.2, "slope_cm-1_per_GPa": 0.9, "kinetic_energy_and_motion": "Cl 46%, O 28%, Na 21%"}, {"frequency_cm-1": 91, "symmetry": "Au", "allowed_in": "infrared", "gruneisen_parameter": 2.0, "slope_cm-1_per_GPa": 8.1, "kinetic_energy_and_motion": "Cl 67%, O 23%"}, {"frequency_cm-1": 114, "symmetry": "Au", "allowed_in": "infrared", "gruneisen_parameter": 0.9, "slope_cm-1_per_GPa": 4.4, "kinetic_energy_and_motion": "O 35%, Na 33%, Cl 27%"}, {"frequency_cm-1": 116, "symmetry": "Bg", "allowed_in": "Raman", "gruneisen_parameter": 1.1, "slope_cm-1_per_GPa": 5.8, "kinetic_energy_and_motion": "Cl 46%, O 43%"}, {"frequency_cm-1": 117, "symmetry": "Ag", "allowed_in": "Raman", "gruneisen_parameter": 1.7, "slope_cm-1_per_GPa": 8.7, "kinetic_energy_and_motion": "Cl 48%, O 33%"}, {"frequency_cm-1": 120, "symmetry": "Bu", "allowed_in": "infrared", "gruneisen_parameter": 1.6, "slope_cm-1_per_GPa": 8.4, "kinetic_energy_and_motion": "Cl 40%, O 30%, Na 26%"}, {"frequency_cm-1": 129, "symmetry": "Bg", "allowed_in": "Raman", "gruneisen_parameter": 0.3, "slope_cm-1_per_GPa": 2.0, "kinetic_energy_and_motion": "Na 36%, Cl 30%, O 30%"}, {"frequency_cm-1": 132, "symmetry": "Au", "allowed_in": "infrared", "gruneisen_parameter": 1.5, "slope_cm-1_per_GPa": 8.8, "kinetic_energy_and_motion": "O 39%, Na 29%, Cl 28%"}, {"frequency_cm-1": 136, "symmetry": "Bu", "allowed_in": "infrared", "gruneisen_parameter": 1.3, "slope_cm-1_per_GPa": 7.8, "kinetic_energy_and_motion": "O 45%, Cl 27%, Na 23%"}, {"frequency_cm-1": 140, "symmetry": "Bg", "allowed_in": "Raman", "gruneisen_parameter": 1.1, "slope_cm-1_per_GPa": 7.2, "kinetic_energy_and_motion": "O 52%, Cl 37%; shifts H₂O groups"}, {"frequency_cm-1": 143, "symmetry": "Ag", "allowed_in": "Raman", "gruneisen_parameter": 1.1, "slope_cm-1_per_GPa": 7.0, "kinetic_energy_and_motion": "O 41%, Cl 34%, Na 19%"}, {"frequency_cm-1": 146, "symmetry": "Au", "allowed_in": "infrared", "gruneisen_parameter": 0.9, "slope_cm-1_per_GPa": 5.8, "kinetic_energy_and_motion": "O 56%, Na 21%, Cl 18%; shifts H₂O groups"}, {"frequency_cm-1": 152, "symmetry": "Ag", "allowed_in": "Raman", "gruneisen_parameter": 1.6, "slope_cm-1_per_GPa": 10.6, "kinetic_energy_and_motion": "O 58%, Cl 29%; shifts H₂O groups"}, {"frequency_cm-1": 153, "symmetry": "Bu", "allowed_in": "infrared", "gruneisen_parameter": 1.4, "slope_cm-1_per_GPa": 9.9, "kinetic_energy_and_motion": "O 35%, Cl 32%, Na 28%"}, {"frequency_cm-1": 164, "symmetry": "Bg", "allowed_in": "Raman", "gruneisen_parameter": 1.7, "slope_cm-1_per_GPa": 12.7, "kinetic_energy_and_motion": "Na 39%, O 33%, Cl 24%"}, {"frequency_cm-1": 167, "symmetry": "Ag", "allowed_in": "Raman", "gruneisen_parameter": 1.2, "slope_cm-1_per_GPa": 8.8, "kinetic_energy_and_motion": "O 54%, Na 29%; shifts H₂O groups"}, {"frequency_cm-1": 170, "symmetry": "Bg", "allowed_in": "Raman", "gruneisen_parameter": 1.31, "slope_cm-1_per_GPa": 9.9, "kinetic_energy_and_motion": "O 70%; shifts H₂O groups"}, {"frequency_cm-1": 180, "symmetry": "Bu", "allowed_in": "infrared", "gruneisen_parameter": 1.67, "slope_cm-1_per_GPa": 13.3, "kinetic_energy_and_motion": "O 54%, Cl 34%; shifts H₂O groups"}, {"frequency_cm-1": 187, "symmetry": "Au", "allowed_in": "infrared", "gruneisen_parameter": 1.39, "slope_cm-1_per_GPa": 11.6, "kinetic_energy_and_motion": "O 50%, Cl 36%; shifts H₂O groups"}, {"frequency_cm-1": 189, "symmetry": "Ag", "allowed_in": "Raman", "gruneisen_parameter": 1.51, "slope_cm-1_per_GPa": 12.7, "kinetic_energy_and_motion": "O 56%, Na 18%, Cl 17%; shifts H₂O groups"}, {"frequency_cm-1": 195, "symmetry": "Bg", "allowed_in": "Raman", "gruneisen_parameter": 1.72, "slope_cm-1_per_GPa": 15.0, "kinetic_energy_and_motion": "O 62%, Cl 20%; shifts H₂O groups"}, {"frequency_cm-1": 203, "symmetry": "Bu", "allowed_in": "infrared", "gruneisen_parameter": 1.72, "slope_cm-1_per_GPa": 15.6, "kinetic_energy_and_motion": "O 52%, Na 36%; shifts H₂O groups"}, {"frequency_cm-1": 208, "symmetry": "Au", "allowed_in": "infrared", "gruneisen_parameter": 1.36, "slope_cm-1_per_GPa": 12.6, "kinetic_energy_and_motion": "O 52%, Na 25%, Cl 16%; shifts H₂O groups"}, {"frequency_cm-1": 214, "symmetry": "Ag", "allowed_in": "Raman", "gruneisen_parameter": 1.68, "slope_cm-1_per_GPa": 16.1, "kinetic_energy_and_motion": "Na 48%, O 38%"}, {"frequency_cm-1": 215, "symmetry": "Au", "allowed_in": "infrared", "gruneisen_parameter": 1.83, "slope_cm-1_per_GPa": 17.5, "kinetic_energy_and_motion": "Na 46%, O 42%"}, {"frequency_cm-1": 216, "symmetry": "Bg", "allowed_in": "Raman", "gruneisen_parameter": 1.66, "slope_cm-1_per_GPa": 16.0, "kinetic_energy_and_motion": "Na 49%, O 38%"}, {"frequency_cm-1": 222, "symmetry": "Bu", "allowed_in": "infrared", "gruneisen_parameter": 1.25, "slope_cm-1_per_GPa": 12.4, "kinetic_energy_and_motion": "O 52%, Cl 28%; shifts H₂O groups"}, {"frequency_cm-1": 223, "symmetry": "Bg", "allowed_in": "Raman", "gruneisen_parameter": 1.73, "slope_cm-1_per_GPa": 17.3, "kinetic_energy_and_motion": "O 51%, Na 36%"}, {"frequency_cm-1": 232, "symmetry": "Bu", "allowed_in": "infrared", "gruneisen_parameter": 1.57, "slope_cm-1_per_GPa": 16.3, "kinetic_energy_and_motion": "O 64%, Na 21%; shifts H₂O groups"}, {"frequency_cm-1": 234, "symmetry": "Ag", "allowed_in": "Raman", "gruneisen_parameter": 1.9, "slope_cm-1_per_GPa": 19.8, "kinetic_energy_and_motion": "O 54%, Na 25%, Cl 16%; shifts H₂O groups"}, {"frequency_cm-1": 234, "symmetry": "Au", "allowed_in": "infrared", "gruneisen_parameter": 1.58, "slope_cm-1_per_GPa": 16.5, "kinetic_energy_and_motion": "O 71%; shifts H₂O groups"}, {"frequency_cm-1": 253, "symmetry": "Au", "allowed_in": "infrared", "gruneisen_parameter": 1.55, "slope_cm-1_per_GPa": 17.5, "kinetic_energy_and_motion": "O 52%, Na 35%; shifts H₂O groups"}, {"frequency_cm-1": 253, "symmetry": "Bu", "allowed_in": "infrared", "gruneisen_parameter": 1.47, "slope_cm-1_per_GPa": 16.6, "kinetic_energy_and_motion": "O 53%, Na 38%; shifts H₂O groups"}, {"frequency_cm-1": 262, "symmetry": "Bg", "allowed_in": "Raman", "gruneisen_parameter": 1.61, "slope_cm-1_per_GPa": 18.8, "kinetic_energy_and_motion": "O 67%, Na 20%; shifts H₂O groups"}, {"frequency_cm-1": 264, "symmetry": "Ag", "allowed_in": "Raman", "gruneisen_parameter": 1.54, "slope_cm-1_per_GPa": 18.2, "kinetic_energy_and_motion": "O 64%, Na 23%; shifts H₂O groups"}, {"frequency_cm-1": 287, "symmetry": "Au", "allowed_in": "infrared", "gruneisen_parameter": 1.55, "slope_cm-1_per_GPa": 19.8, "kinetic_energy_and_motion": "Na 46%, O 46%"}, {"frequency_cm-1": 287, "symmetry": "Bu", "allowed_in": "infrared", "gruneisen_parameter": 1.51, "slope_cm-1_per_GPa": 19.3, "kinetic_energy_and_motion": "O 46%, Na 43%"}, {"frequency_cm-1": 288, "symmetry": "Ag", "allowed_in": "Raman", "gruneisen_parameter": 1.51, "slope_cm-1_per_GPa": 19.4, "kinetic_energy_and_motion": "O 55%, Na 36%; shifts H₂O groups"}, {"frequency_cm-1": 294, "symmetry": "Bg", "allowed_in": "Raman", "gruneisen_parameter": 1.46, "slope_cm-1_per_GPa": 19.2, "kinetic_energy_and_motion": "O 45%, Na 40%"}, {"frequency_cm-1": 420, "symmetry": "Bu", "allowed_in": "infrared", "gruneisen_parameter": -0.33, "slope_cm-1_per_GPa": -6.3, "kinetic_energy_and_motion": "H 93%; turns H₂O groups"}, {"frequency_cm-1": 428, "symmetry": "Ag", "allowed_in": "Raman", "gruneisen_parameter": -0.09, "slope_cm-1_per_GPa": -1.7, "kinetic_energy_and_motion": "H 95%; turns H₂O groups"}, {"frequency_cm-1": 440, "symmetry": "Au", "allowed_in": "infrared", "gruneisen_parameter": 0.1, "slope_cm-1_per_GPa": 1.9, "kinetic_energy_and_motion": "H 90%; turns H₂O groups"}, {"frequency_cm-1": 454, "symmetry": "Bg", "allowed_in": "Raman", "gruneisen_parameter": -0.21, "slope_cm-1_per_GPa": -4.2, "kinetic_energy_and_motion": "H 90%; turns H₂O groups"}, {"frequency_cm-1": 454, "symmetry": "Ag", "allowed_in": "Raman", "gruneisen_parameter": -0.32, "slope_cm-1_per_GPa": -6.6, "kinetic_energy_and_motion": "H 95%; turns H₂O groups"}, {"frequency_cm-1": 477, "symmetry": "Bg", "allowed_in": "Raman", "gruneisen_parameter": -0.12, "slope_cm-1_per_GPa": -2.6, "kinetic_energy_and_motion": "H 95%; turns H₂O groups"}, {"frequency_cm-1": 494, "symmetry": "Bu", "allowed_in": "infrared", "gruneisen_parameter": -0.15, "slope_cm-1_per_GPa": -3.4, "kinetic_energy_and_motion": "H 93%; turns H₂O groups"}, {"frequency_cm-1": 514, "symmetry": "Au", "allowed_in": "infrared", "gruneisen_parameter": -0.06, "slope_cm-1_per_GPa": -1.3, "kinetic_energy_and_motion": "H 97%; turns H₂O groups"}, {"frequency_cm-1": 521, "symmetry": "Ag", "allowed_in": "Raman", "gruneisen_parameter": -0.33, "slope_cm-1_per_GPa": -7.7, "kinetic_energy_and_motion": "H 93%; turns H₂O groups"}, {"frequency_cm-1": 539, "symmetry": "Bg", "allowed_in": "Raman", "gruneisen_parameter": 0.06, "slope_cm-1_per_GPa": 1.4, "kinetic_energy_and_motion": "H 92%; turns H₂O groups"}, {"frequency_cm-1": 539, "symmetry": "Bu", "allowed_in": "infrared", "gruneisen_parameter": -0.19, "slope_cm-1_per_GPa": -4.7, "kinetic_energy_and_motion": "H 95%; turns H₂O groups"}, {"frequency_cm-1": 542, "symmetry": "Au", "allowed_in": "infrared", "gruneisen_parameter": -0.21, "slope_cm-1_per_GPa": -5.1, "kinetic_energy_and_motion": "H 95%; turns H₂O groups"}, {"frequency_cm-1": 574, "symmetry": "Ag", "allowed_in": "Raman", "gruneisen_parameter": -0.17, "slope_cm-1_per_GPa": -4.3, "kinetic_energy_and_motion": "H 93%; turns H₂O groups"}, {"frequency_cm-1": 579, "symmetry": "Bu", "allowed_in": "infrared", "gruneisen_parameter": -0.24, "slope_cm-1_per_GPa": -6.2, "kinetic_energy_and_motion": "H 99%; turns H₂O groups"}, {"frequency_cm-1": 589, "symmetry": "Ag", "allowed_in": "Raman", "gruneisen_parameter": -0.28, "slope_cm-1_per_GPa": -7.5, "kinetic_energy_and_motion": "H 98%; turns H₂O groups"}, {"frequency_cm-1": 595, "symmetry": "Bg", "allowed_in": "Raman", "gruneisen_parameter": -0.23, "slope_cm-1_per_GPa": -6.2, "kinetic_energy_and_motion": "H 98%; turns H₂O groups"}, {"frequency_cm-1": 602, "symmetry": "Au", "allowed_in": "infrared", "gruneisen_parameter": -0.13, "slope_cm-1_per_GPa": -3.4, "kinetic_energy_and_motion": "H 96%; turns H₂O groups"}, {"frequency_cm-1": 602, "symmetry": "Bg", "allowed_in": "Raman", "gruneisen_parameter": -0.08, "slope_cm-1_per_GPa": -2.3, "kinetic_energy_and_motion": "H 95%; turns H₂O groups"}, {"frequency_cm-1": 638, "symmetry": "Au", "allowed_in": "infrared", "gruneisen_parameter": -0.11, "slope_cm-1_per_GPa": -3.1, "kinetic_energy_and_motion": "H 93%; turns H₂O groups"}, {"frequency_cm-1": 639, "symmetry": "Bu", "allowed_in": "infrared", "gruneisen_parameter": -0.06, "slope_cm-1_per_GPa": -1.7, "kinetic_energy_and_motion": "H 93%; turns H₂O groups"}, {"frequency_cm-1": 660, "symmetry": "Ag", "allowed_in": "Raman", "gruneisen_parameter": 0.02, "slope_cm-1_per_GPa": 0.7, "kinetic_energy_and_motion": "H 95%; turns H₂O groups"}, {"frequency_cm-1": 677, "symmetry": "Bg", "allowed_in": "Raman", "gruneisen_parameter": -0.06, "slope_cm-1_per_GPa": -1.8, "kinetic_energy_and_motion": "H 93%; turns H₂O groups"}, {"frequency_cm-1": 677, "symmetry": "Au", "allowed_in": "infrared", "gruneisen_parameter": 0.0, "slope_cm-1_per_GPa": 0.0, "kinetic_energy_and_motion": "H 94%; turns H₂O groups"}, {"frequency_cm-1": 697, "symmetry": "Bu", "allowed_in": "infrared", "gruneisen_parameter": 0.09, "slope_cm-1_per_GPa": 2.8, "kinetic_energy_and_motion": "H 94%; turns H₂O groups"}, {"frequency_cm-1": 1606, "symmetry": "Au", "allowed_in": "infrared", "gruneisen_parameter": -0.05, "slope_cm-1_per_GPa": -3.9, "kinetic_energy_and_motion": "H 93%; bends H₂O groups"}, {"frequency_cm-1": 1606, "symmetry": "Bu", "allowed_in": "infrared", "gruneisen_parameter": -0.05, "slope_cm-1_per_GPa": -3.8, "kinetic_energy_and_motion": "H 93%; bends H₂O groups"}, {"frequency_cm-1": 1647, "symmetry": "Bu", "allowed_in": "infrared", "gruneisen_parameter": -0.04, "slope_cm-1_per_GPa": -3.2, "kinetic_energy_and_motion": "H 93%; bends H₂O groups"}, {"frequency_cm-1": 1649, "symmetry": "Au", "allowed_in": "infrared", "gruneisen_parameter": -0.04, "slope_cm-1_per_GPa": -3.0, "kinetic_energy_and_motion": "H 93%; bends H₂O groups"}, {"frequency_cm-1": 1651, "symmetry": "Ag", "allowed_in": "Raman", "gruneisen_parameter": -0.03, "slope_cm-1_per_GPa": -2.0, "kinetic_energy_and_motion": "H 93%; bends H₂O groups"}, {"frequency_cm-1": 1655, "symmetry": "Bg", "allowed_in": "Raman", "gruneisen_parameter": -0.02, "slope_cm-1_per_GPa": -1.7, "kinetic_energy_and_motion": "H 93%; bends H₂O groups"}, {"frequency_cm-1": 1673, "symmetry": "Ag", "allowed_in": "Raman", "gruneisen_parameter": -0.01, "slope_cm-1_per_GPa": -0.6, "kinetic_energy_and_motion": "H 94%; bends H₂O groups"}, {"frequency_cm-1": 1675, "symmetry": "Bg", "allowed_in": "Raman", "gruneisen_parameter": -0.01, "slope_cm-1_per_GPa": -0.7, "kinetic_energy_and_motion": "H 94%; bends H₂O groups"}, {"frequency_cm-1": 3501, "symmetry": "Bu", "allowed_in": "infrared", "gruneisen_parameter": -0.04, "slope_cm-1_per_GPa": -6.2, "kinetic_energy_and_motion": "H 96%; stretches O–H symmetrically"}, {"frequency_cm-1": 3502, "symmetry": "Au", "allowed_in": "infrared", "gruneisen_parameter": -0.04, "slope_cm-1_per_GPa": -6.1, "kinetic_energy_and_motion": "H 96%; stretches O–H symmetrically"}, {"frequency_cm-1": 3504, "symmetry": "Ag", "allowed_in": "Raman", "gruneisen_parameter": -0.06, "slope_cm-1_per_GPa": -8.8, "kinetic_energy_and_motion": "H 95%; stretches O–H"}, {"frequency_cm-1": 3506, "symmetry": "Bg", "allowed_in": "Raman", "gruneisen_parameter": -0.06, "slope_cm-1_per_GPa": -9.1, "kinetic_energy_and_motion": "H 95%; stretches O–H"}, {"frequency_cm-1": 3511, "symmetry": "Au", "allowed_in": "infrared", "gruneisen_parameter": -0.07, "slope_cm-1_per_GPa": -10.5, "kinetic_energy_and_motion": "H 95%; stretches O–H"}, {"frequency_cm-1": 3525, "symmetry": "Bu", "allowed_in": "infrared", "gruneisen_parameter": -0.06, "slope_cm-1_per_GPa": -9.7, "kinetic_energy_and_motion": "H 94%; stretches O–H"}, {"frequency_cm-1": 3530, "symmetry": "Ag", "allowed_in": "Raman", "gruneisen_parameter": -0.04, "slope_cm-1_per_GPa": -6.6, "kinetic_energy_and_motion": "H 95%; stretches O–H"}, {"frequency_cm-1": 3532, "symmetry": "Bg", "allowed_in": "Raman", "gruneisen_parameter": -0.04, "slope_cm-1_per_GPa": -6.5, "kinetic_energy_and_motion": "H 95%; stretches O–H"}, {"frequency_cm-1": 3548, "symmetry": "Ag", "allowed_in": "Raman", "gruneisen_parameter": -0.06, "slope_cm-1_per_GPa": -9.8, "kinetic_energy_and_motion": "H 93%; stretches O–H antisymmetrically"}, {"frequency_cm-1": 3550, "symmetry": "Bg", "allowed_in": "Raman", "gruneisen_parameter": -0.06, "slope_cm-1_per_GPa": -9.0, "kinetic_energy_and_motion": "H 93%; stretches O–H"}, {"frequency_cm-1": 3580, "symmetry": "Au", "allowed_in": "infrared", "gruneisen_parameter": -0.04, "slope_cm-1_per_GPa": -6.9, "kinetic_energy_and_motion": "H 93%; stretches O–H antisymmetrically"}, {"frequency_cm-1": 3597, "symmetry": "Bu", "allowed_in": "infrared", "gruneisen_parameter": -0.03, "slope_cm-1_per_GPa": -4.2, "kinetic_energy_and_motion": "H 93%; stretches O–H"}, {"frequency_cm-1": 3656, "symmetry": "Bg", "allowed_in": "Raman", "gruneisen_parameter": -0.02, "slope_cm-1_per_GPa": -3.4, "kinetic_energy_and_motion": "H 94%; stretches O–H"}, {"frequency_cm-1": 3657, "symmetry": "Ag", "allowed_in": "Raman", "gruneisen_parameter": -0.02, "slope_cm-1_per_GPa": -3.1, "kinetic_energy_and_motion": "H 94%; stretches O–H"}, {"frequency_cm-1": 3667, "symmetry": "Au", "allowed_in": "infrared", "gruneisen_parameter": -0.02, "slope_cm-1_per_GPa": -3.1, "kinetic_energy_and_motion": "H 94%; stretches O–H"}, {"frequency_cm-1": 3673, "symmetry": "Bu", "allowed_in": "infrared", "gruneisen_parameter": -0.01, "slope_cm-1_per_GPa": -1.9, "kinetic_energy_and_motion": "H 94%; stretches O–H"}], "bulk_modulus_GPa": 22, "percent_change_of_axes_for_1_percent_of_volume": {"a": 0.43, "b": 0.3, "c": 0.38}}, "ground_state": {"method": "r²SCAN+rVV10", "program": "dft", "energy_above_hull_meV_per_atom": 6, "magnetic_order": "none"}, "notes_on_the_results": {"notes": ["A separate calculation of its harmonic spectrum, by frozen waves, found no imaginary mode at its own wavevectors."]}, "run_times": {"this_property": ["r²SCAN+rVV10 relaxation in a fixed cell, 9 runs (32 atoms, 108 k-points): from 15 s (1 step) to 33 s (6 steps) on 16 vCPUs, summing to 3.3 min.", "r²SCAN+rVV10 finite-difference Γ-point phonons with their ground state, 3 runs (32 atoms, 32 k-points): 4.1 to 5.2 min each on 16 vCPUs (Intel Xeon), summing to 14 min.", "Together these used 4.6 vCPU-hours."]}}